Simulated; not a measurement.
{"formula": "Ba2CuMo2F14", "space_group": "C2/c", "property": "Bader charges", "method": {"name": "r²SCAN+U (U = 2.7 eV on Mo), with Bader's analysis of the density", "program": "our DFT code", "known_error": "In our tests on over 100 crystals, our DFT code's and VASP's mean charges of an element differed by 0.01 e in the median, and by about 0.3 e at most, in perchlorates, where our DFT code's match a calculation with all the electrons."}, "notes": ["Sites are numbered by element in the order of the structure's list, and are given only where an element's atoms differ by 0.05 e or more.", "A Bader charge is not an oxidation state: in a salt it's usually smaller, and in an alloy it also counts how the atoms share the space.", "Our own script averages the atoms' charges, and gives any maximum of the density on a bond between two like atoms of a non-metal or metalloid to those atoms.", "The remaining notes are on the crystal's structure and ground state.", "The gap in r²SCAN+U may be too narrow, but a U on Mo or W can also open a gap in a crystal that is really a metal.", "r²SCAN+U can choose the wrong magnetic order, or give one to a crystal that really has none."], "caution": "The crystal's structure or ground state is in some doubt; see the notes after the results.", "values": {"mean_charges_e": {"Ba": 1.78, "Cu": 1.39, "Mo": 2.61, "F": -0.73}, "charges_of_unlike_sites_e": {"F1": -0.69, "F2": -0.74, "F3": -0.73, "F4": -0.68, "F5": -0.74, "F6": -0.75, "F7": -0.74}, "mean_basin_volumes_Å3": {"Ba": 23.9, "Cu": 9.9, "Mo": 10.6, "F": 14.6}}, "structure": {"cell": {"a": 14.283, "b": 5.253, "c": 15.427, "beta": 93.82}, "sites": [["Ba", "8f", 0.1823, 0.4318, 0.1236], ["Cu", "4a", 0, 0, 0], ["Mo", "8f", 0.1198, 0.4707, 0.374], ["F", "8f", 0.0061, 0.4337, 0.6591], ["F", "8f", 0.0614, 0.0752, 0.1044], ["F", "8f", 0.077, 0.3094, 0.486], ["F", "8f", 0.1365, 0.1732, 0.3062], ["F", "8f", 0.1415, 0.2252, 0.948], ["F", "8f", 0.1808, 0.3451, 0.7783], ["F", "8f", 0.2502, 0.0929, 0.5791]], "relaxed_in": "r²SCAN+U (U = 2.7 eV on Mo)", "starting_structure": "a calculated one from the Materials Project"}, "ground_state": {"method": "r²SCAN+U", "program": "our DFT code", "energy_above_hull_meV_per_atom": 49, "magnetic_order": "ferrimagnetic", "kind_of_order_is_decided_in_this_method": false}, "notes_on_the_results": {"notes": ["The remaining notes are on the crystal's structure and ground state.", "The magnetic order is undecided, since the lowest states are too close to rank with confidence."]}, "run_times": {"this_property": ["Our DFT code, r²SCAN+U single point with Bader charges (38 atoms, 80 k-points, spin-polarised): 1.9 min on 16 vCPUs (AMD EPYC)."]}}